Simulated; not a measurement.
{"formula": "Rb2Cd2Te2S", "space_group": "C2/m", "property": "electric field gradients and quadrupole couplings", "method": {"name": "r²SCAN+rVV10", "program": "dft", "known_error": "In our tests on 74 crystals, 83 quadrupole couplings of various elements lay typically 10% from the measured ones, and within 25% four times in five, though small ones can be far off."}, "notes": ["The gradients are for atoms at rest. Vzz is the tensor's principal value of largest size. A coupling is the size of eQVzz/h, for the isotope's tabulated quadrupole moment Q (Stone, IAEA, INDC(NDS)-0833, 2021).", "Spin–orbit coupling is left out, which can move the gradients at and beside Te. In our tests it moved some heavy elements' by next to nothing, and Bi's in Bi₂Se₃ by over half.", "The remaining notes are on the crystal's structure and ground state.", "The gap in r²SCAN+rVV10 is typically 20 to 30% too narrow, by our tests.", "With spin–orbit coupling a gap in r²SCAN+rVV10 is usually too narrow, so it needn't be nearer the real one than the gap without."], "values": {"sites": {"Rb": {"Vzz_1e21_V_per_m2": 4.36, "asymmetry": 0.1, "Vzz_axis": "at 88° to its shortest bond (to S)", "isotope": "87Rb", "quadrupole_coupling_size_MHz": 14.1, "highest_NQR_line_MHz": 7.06}, "Cd": {"Vzz_1e21_V_per_m2": -4.84, "asymmetry": 0.72}, "Te": {"Vzz_1e21_V_per_m2": -13.5, "asymmetry": 0.61}, "S": {"Vzz_1e21_V_per_m2": 13.5, "asymmetry": 0.06, "isotope": "33S", "quadrupole_coupling_size_MHz": 22.6, "highest_NQR_line_MHz": 11.3}}}, "structure": {"cell": {"a": 14.505, "b": 4.582, "c": 8.485, "beta": 121.46}, "sites": [["Rb", "4i", 0.4461, 0, 0.6903], ["Cd", "4i", 0.1898, 0, 0.0766], ["Te", "4i", 0.1851, 0, 0.7252], ["S", "2a", 0, 0, 0]], "relaxed_in": "r²SCAN+rVV10", "starting_structure": "a calculated one from the Alexandria database"}, "ground_state": {"method": "r²SCAN+rVV10", "program": "dft", "energy_above_hull_meV_per_atom": 3, "magnetic_order": "none"}, "run_times": {"this_property": ["r²SCAN+rVV10 single point with electric field gradients (7 atoms, 189 k-points): 35 s on 4 vCPUs (Intel Xeon)."]}}